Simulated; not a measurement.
{"formula": "TiCu4ZnGa2", "space_group": "P4/mmm", "property": "electric field gradients and quadrupole couplings", "method": {"name": "r²SCAN", "program": "dft", "known_error": "In our tests on 74 crystals, 83 quadrupole couplings of various elements lay typically 10% from the measured ones, and within 25% four times in five, though small ones can be far off."}, "notes": ["The gradients are for atoms at rest. Vzz is the tensor's principal value of largest size. A coupling is the size of eQVzz/h, for the isotope's tabulated quadrupole moment Q (Stone, IAEA, INDC(NDS)-0833, 2021). A site's number counts its element's sites in the structure's order."], "caution": "Some of these results are doubtful; see the notes after them.", "values": {"sites": {"Ti": {"Vzz_1e21_V_per_m2": 1.11, "asymmetry": 0.0, "isotope": "49Ti", "quadrupole_coupling_size_MHz": 6.61, "highest_NQR_line_MHz": 1.42}, "Cu": {"Vzz_1e21_V_per_m2": -1.01, "asymmetry": 0.36, "Vzz_axis": "at right angles to c", "isotope": "63Cu", "quadrupole_coupling_size_MHz": 5.37, "highest_NQR_line_MHz": 2.74}, "Zn": {"Vzz_1e21_V_per_m2": 2.46, "asymmetry": 0.0, "isotope": "67Zn", "quadrupole_coupling_size_MHz": 7.25, "highest_NQR_line_MHz": 2.17}, "Ga1": {"Vzz_1e21_V_per_m2": -2.9, "asymmetry": 0.0, "isotope": "69Ga", "quadrupole_coupling_size_MHz": 12.0, "highest_NQR_line_MHz": 5.99}, "Ga2": {"Vzz_1e21_V_per_m2": 6.96, "asymmetry": 0.0, "isotope": "69Ga", "quadrupole_coupling_size_MHz": 28.8, "highest_NQR_line_MHz": 14.4}}}, "structure": {"cell": {"a": 3.968, "c": 6.665}, "sites": [["Ti", "1a", 0, 0, 0], ["Cu", "4i", 0, 0.5, 0.2614], ["Zn", "1d", 0.5, 0.5, 0.5], ["Ga", "1b", 0, 0, 0.5], ["Ga", "1c", 0.5, 0.5, 0]], "relaxed_in": "r²SCAN", "starting_structure": "a calculated one from the Open Quantum Materials Database"}, "ground_state": {"method": "r²SCAN", "program": "dft", "energy_above_hull_meV_per_atom": 72, "magnetic_order": "none"}, "notes_on_the_results": {"notes": ["By Löwdin's projections, Cu's d orbitals hold 9.73 electrons, and dxy + dx²−y² − (dxz + dyz)/2 − dz² is +0.01, with z along the axis of Vzz. These counts move charge from anions to cations, so they compare only between sites with like neighbours, and to about 0.03 electron. A positive imbalance makes Vzz more positive, but uneven p orbitals, which aren't counted, often outweigh it.", "At Ti, Zn, Ga1 and Ga2, a coarser mesh of k-points may change the gradient by up to a quarter, or by 0.04 × 10²¹ V/m² where it is small."]}, "run_times": {"this_property": ["r²SCAN single point with electric field gradients (8 atoms, 3,872 k-points): 26 s on 16 vCPUs (Intel Xeon).", "r²SCAN single point with electric field gradients (8 atoms, 1,728 k-points): 24 s on 4 vCPUs (AMD EPYC).", "r²SCAN single point (8 atoms, 810 k-points): 37 s on 4 vCPUs (Intel Xeon).", "Together these used 11 vCPU-minutes."]}}